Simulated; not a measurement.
{"formula": "CeO2", "space_group": "Fm-3m", "property": "a dopant's or impurity's charge states, levels and formation energy", "of": {"defect": "interstitial Ta"}, "series": ["Guests between the atoms in CeO2 (Fm-3m)", "Ta between the atoms in different crystals"], "results": {"r²SCAN": {"method": {"name": "r²SCAN supercell at one k-point, searched from several starting structures in PBEsol, corrected for its size, and set against HSE06's band edges, with the energies of the states that are stable or nearly so from a larger supercell of 117 atoms", "program": "VASP 6.6.1 for the supercells and the alignment of the band edges, and our DFT code for the host's permittivities, gap in HSE06 and competing phases, with our own scripts for the search, the relaxations and the size correction", "known_error": "As it's run here, against 10 measured levels of interstitials (all in Si or Ge), this method was 0.08 eV off on average, or 7% of the gap (18% at worst), where guessing mid-gap is 27% off. Any that it didn't find in the gap (2) count as at its edge. That passed our mark. As it's run here, against 33 measured levels of 4d and 5d metals on a site (21 in Si or Ge), this method was 0.18 eV off on average, or 14% of the gap (35% at worst), and mostly too high, where guessing mid-gap is 26% off. Any that it didn't find in the gap (5) count as at its edge. That passed our mark. The tests of the method as it's run here weren't blind: the calculation, and our rules for which values count, were refined after results on those cases had been seen, though nothing was fitted to them. Formation energies were checked only for 8 interstitial 3d metals in Si, and were 0.43 eV (16%) from measured ones on average, and mostly too low.", "formation_energies": "They are VASP's, all lowered by 0.36 eV, which is our DFT code's difference from it on single points at a charge of +5, each with its own elements. That is because VASP's PAW files here are lighter. At a charge of +3 the shifted energy still lies about 0.22 eV below our DFT code's. The codes' difference can change with the guest's valence and bonds, so at another charge most of that shift may not apply."}, "values": {"host_band_gap_in_HSE06_eV": 3.63, "stable_charges": null, "transition_levels": [{"charges": "+5/+3", "above_valence_band_eV": 2.02, "below_conduction_band_eV": 1.61}, {"charges": "+3/+2", "above_valence_band_eV": null, "below_conduction_band_eV": null}], "formation_energy_with_fermi_level_at_valence_band_top_eV": {"+5": -8.62, "+4": -6.59, "+3": -4.58, "+2": null}, "formation_energy_with_fermi_level_in_mid_gap_eV": 0.45, "growth_for_these_energies": {"favours_the_defect": "most", "chemical_potentials_from_elements_at_0_K_eV": {"Ta": -3.22}, "in_equilibrium_with": ["solid CeTaO₄ from the Materials Project", "solid Ce₁₁O₂₀ from the Materials Project"]}, "unpaired_electrons": {"+5": 0, "+3": 2}, "capture_of_a_carrier": {"charge_before": 3, "captures": "hole", "zero_phonon_line_eV": 2.02, "relaxation_energy_eV": 0.49, "mean_phonon_energy_meV": 53, "huang_rhys_factor": 9.3, "classical_barrier_to_nonradiative_capture_eV": 1.19, "emission_peak_if_radiative_eV": 1.53, "emission_width_at_300_K_eV": 0.43}}, "bader_charges": {"method": "Bader's partition of r²SCAN's density in our DFT code, on VASP's structures and spins, in units of e. They are usually much smaller than formal charges.", "by_the_cell's_charge": {"+5": {"guest": 2.84, "nearest_neighbours": [{"element": "O", "count": 6, "mean_charge": -1.19, "in_the_perfect_crystal": -1.2}]}, "+3": {"guest": 2.47, "nearest_neighbours": [{"element": "O", "count": 8, "mean_charge": -1.23, "in_the_perfect_crystal": -1.2}]}, "+1": {"guest": 2.23, "nearest_neighbours": [{"element": "O", "count": 8, "mean_charge": -1.25, "in_the_perfect_crystal": -1.2}]}}}, "second_code": {"method": "Our DFT code repeated the stable states in r²SCAN as single points on VASP's structures and spins, with its own PAW files and its own energies of the elements. It then searched each for a lower electronic state, with the spin free and the atoms held. The structures, the band edges, any change in a larger supercell and any hydrogen-like estimate are taken from the first calculation, so those aren't checked.", "levels_above_valence_band": {"(+5/+3)": {"VASP_eV": 2.02, "dft_eV": 2.13, "difference_as_percent_of_the_gap": 3.0}}, "formation_energy_from_the_elements_in_mid_gap": {"dft_eV": -2.77, "difference_as_percent": -14.9}, "search_by_charge": {"+5": "It found no state more than 0.05 eV lower.", "+3": "It found no state more than 0.05 eV lower.", "+1": "It found no state more than 0.05 eV lower."}}}, "HSE06": {"method": {"name": "HSE06 supercell at one k-point, with the atoms relaxed from where r²SCAN left them after a search in PBEsol, and also from where the other hybrid did, and corrected for its size, with r²SCAN's changes of energy in a larger supercell of 117 atoms", "program": "Our DFT code, after the semilocal runs in VASP 6.6.1, with our own scripts for the search, the relaxations and the size correction", "known_error": "As it's run here, against 9 measured levels of interstitials (all in Si or Ge), this method was 0.13 eV off on average, or 12% of the gap (28% at worst), where guessing mid-gap is 26% off. Any that it didn't find in the gap (2) count as at its edge. That missed our pass mark, since it lacked over a fifth of the levels. It gave no value for 1 more. As it's run here, against 33 measured levels of 4d and 5d metals on a site (21 in Si or Ge), this method was 0.12 eV off on average, or 10% of the gap (32% at worst), and mostly too high, where guessing mid-gap is 26% off. Any that it didn't find in the gap (6) count as at its edge. That passed our mark. The tests of the method as it's run here weren't blind: the calculation, and our rules for which values count, were refined after results on those cases had been seen, though nothing was fitted to them."}, "values": {"host_band_gap_eV": 3.63, "stable_charges": null, "transition_levels": [{"charges": "+5/+3", "above_valence_band_eV": 2.47, "below_conduction_band_eV": 1.16}, {"charges": "+3/+1", "above_valence_band_eV": null, "below_conduction_band_eV": null}, {"charges": "+1/0", "above_valence_band_eV": null, "below_conduction_band_eV": null}]}}, "DD-RSH-CAM": {"method": {"name": "DD-RSH-CAM supercell at one k-point, with the atoms relaxed from where r²SCAN left them after a search in PBEsol, and also from where the other hybrid did, and corrected for its size, with r²SCAN's changes of energy in a larger supercell of 117 atoms", "program": "Our DFT code, after the semilocal runs in VASP 6.6.1, with our own scripts for the search, the relaxations and the size correction", "known_error": "As it's run here, against 9 measured levels of interstitials (all in Si or Ge), this method was 0.23 eV off on average, or 20% of the gap (54% at worst), and mostly too high, where guessing mid-gap is 26% off. Any that it didn't find in the gap (2) count as at its edge. That missed our pass mark, since it lacked over a fifth of the levels. It gave no value for 1 more. As it's run here, against 31 measured levels of 4d and 5d metals on a site (21 in Si or Ge), this method was 0.17 eV off on average, or 13% of the gap (32% at worst), and mostly too high, where guessing mid-gap is 25% off. Any that it didn't find in the gap (6) count as at its edge. That passed our mark. It gave no value for 2 more. The tests of the method as it's run here weren't blind: the calculation, and our rules for which values count, were refined after results on those cases had been seen, though nothing was fitted to them."}, "values": {"host_band_gap_eV": 5.13, "stable_charges": null, "transition_levels": [{"charges": "+5/+3", "above_valence_band_eV": 2.94, "below_conduction_band_eV": 2.2}, {"charges": "+3/+1", "above_valence_band_eV": null, "below_conduction_band_eV": null}, {"charges": "+1/0", "above_valence_band_eV": null, "below_conduction_band_eV": null}]}}}, "formation_energy_from_the_elements_in_mid_gap": {"about": "The guest comes from its element at 0 K, and any atom that it replaces returns to its own, so no compound limits their chemical potentials. The Fermi level is in the middle of HSE06's gap, and each method has its own lowest charge there. The elements have r²SCAN's structures and magnetic orders in each method, but for weak moments and moves worth under 0.05 eV, and any change that r²SCAN found in a larger supercell is added in each. Unless it's noted otherwise, the r²SCAN and rev-vdW-DF2 values are VASP's, shifted by our DFT code's difference from it on single points in r²SCAN. The HSE06 value comes from the same code and supercells as its levels, with no dispersion forces. The rev-vdW-DF2 value comes from single points in VASP on r²SCAN's structures and spins, at each charge within 0.5 eV of the lowest in r²SCAN. HSE06's and rev-vdW-DF2's formation energies haven't been checked against measurements. The charge in mid-gap is +5 in r²SCAN, +4 in rev-vdW-DF2. The shift of VASP's values is 0.36 eV downwards.", "r²SCAN": {"program": "VASP, shifted towards our DFT code", "charge": 5, "energy_eV": -2.77}, "HSE06": {"no_value": "It isn't settled in this method."}, "rev-vdW-DF2": {"program": "VASP, shifted towards our DFT code", "charge": 4, "energy_eV": -1.95}, "agreement": {"on_the_sign": "they agree", "spread_eV": 0.82, "spread_as_percent_of_the_mean_size": 35}}, "explaining_quantities": {"about": "These are for the first supercell, and the charges that came out stable, except those whose energy is only an estimate. Each functional relaxes from the last one's structure, and stops once it's predicted to gain under 8 meV more (16 in r²SCAN, after its first step), so distances may be a few hundredths of an Å off its own minimum, or still the last one's. One k-point can split bonds that should be equal, by as much as 6% for a soft centre in a narrow gap, and so a splitting of that size doesn't show a real distortion. A guest's move off its site may be false too. Orbitals are Kohn–Sham ones at the supercell's one k-point, which misses the band edges, and count from that functional's own valence-band top with no correction for the cell's charge, so they aren't transition levels. The nearest atoms needn't all be bonded.", "host_band_edges_on_r²SCAN's_structure_with_the_mean_potentials_aligned": {"r²SCAN": {"valence_band_top_eV": 0.0, "conduction_band_bottom_eV": 2.16}, "HSE06": {"valence_band_top_eV": -0.56, "conduction_band_bottom_eV": 3.07}}, "host_static_permittivity_in_r²SCAN_principal_values": [28.2, 28.2, 28.2], "r²SCAN": {"moments_and_shares": "within VASP's atomic spheres", "by_charge": {"+5": {"is_settled": false, "nearest_atoms_Å": {"O": [1.93, 1.95, 1.96, 1.96, 2.29, 2.3, 2.37]}, "largest_move_of_a_host_atom_Å": 0.45, "the_cell's_moment_μB": 0, "highest_filled_orbital": {"eV": -0.15, "percent_on_the_guest": 0}, "lowest_empty_orbital": {"eV": 1.95, "percent_on_the_guest": 10}}, "+3": {"is_settled": false, "nearest_atoms_Å": {"O": [2.17, 2.17, 2.17, 2.17, 2.2, 2.2, 2.2, 2.2]}, "largest_move_of_a_host_atom_Å": 0.24, "the_cell's_moment_μB": 2, "moment_on_the_guest_μB": 0.69, "highest_filled_orbital": {"eV": 1.48, "percent_on_the_guest": 32}, "lowest_empty_orbital": {"eV": 2.12, "percent_on_the_guest": 8}}, "+1": {"is_settled": false, "no_atom_moved_in_this_functional": true, "nearest_atoms_Å": {"O": [2.2, 2.2, 2.2, 2.2, 2.2, 2.2, 2.2, 2.2]}, "largest_move_of_a_host_atom_Å": 0.21, "the_cell's_moment_μB": 0, "highest_filled_orbital": {"eV": 2.01, "percent_on_the_guest": 26}, "lowest_empty_orbital": {"eV": 2.26, "percent_on_the_guest": 0}}}}, "HSE06": {"moments_and_shares": "Hirshfeld's and Voronoi's, in our DFT code", "by_charge": {"+5": {"is_settled": false, "nearest_atoms_Å": {"O": [1.9, 1.91, 1.92, 1.92, 2.34, 2.34]}, "largest_move_of_a_host_atom_Å": 0.5, "the_cell's_moment_μB": 0, "highest_filled_orbital": {"eV": -0.15, "percent_on_the_guest": 0}, "lowest_empty_orbital": {"eV": 3.49, "percent_on_the_guest": 11}}, "+3": {"is_settled": false, "nearest_atoms_Å": {"O": [2.18, 2.18, 2.18, 2.18, 2.21, 2.21, 2.21, 2.21]}, "largest_move_of_a_host_atom_Å": 0.22, "the_cell's_moment_μB": 2, "moment_on_the_guest_μB": 0.87, "highest_filled_orbital": {"eV": 1.94, "percent_on_the_guest": 35}, "lowest_empty_orbital": {"eV": 3.51}}, "+1": {"is_settled": false, "nearest_atoms_Å": {"O": [2.22, 2.22, 2.22, 2.22, 2.22, 2.22, 2.22, 2.22]}, "largest_move_of_a_host_atom_Å": 0.19, "the_cell's_moment_μB": 0, "highest_filled_orbital": {"eV": 2.58, "percent_on_the_guest": 31}, "lowest_empty_orbital": {"eV": 3.67, "percent_on_the_guest": 1}}}}, "DD-RSH-CAM": {"moments_and_shares": "Hirshfeld's and Voronoi's, in our DFT code", "by_charge": {"+5": {"is_settled": false, "nearest_atoms_Å": {"O": [1.89, 1.9, 1.9, 1.9, 2.35, 2.35]}, "largest_move_of_a_host_atom_Å": 0.5, "the_cell's_moment_μB": 0, "highest_filled_orbital": {"eV": -0.19, "percent_on_the_guest": 0}, "lowest_empty_orbital": {"eV": 4.48, "percent_on_the_guest": 24}}, "+3": {"is_settled": false, "nearest_atoms_Å": {"O": [2.2, 2.2, 2.2, 2.2, 2.21, 2.21, 2.21, 2.21]}, "largest_move_of_a_host_atom_Å": 0.22, "the_cell's_moment_μB": 2, "moment_on_the_guest_μB": 1.01, "highest_filled_orbital": {"eV": 2.16, "percent_on_the_guest": 42}, "lowest_empty_orbital": {"eV": 4.37, "percent_on_the_guest": 30}}, "+1": {"is_settled": false, "nearest_atoms_Å": {"O": [2.24, 2.24, 2.24, 2.25, 2.25, 2.25, 2.25, 2.25]}, "largest_move_of_a_host_atom_Å": 0.16, "the_cell's_moment_μB": 0, "highest_filled_orbital": {"eV": 3.03, "percent_on_the_guest": 38}, "lowest_empty_orbital": {"eV": 5.15, "percent_on_the_guest": 0}}}}}, "structure": {"host": {"relaxed_in": "r²SCAN", "relaxed_by": "our DFT code", "cell": {"a": 5.438}, "sites": [["Ce", "4a", 0, 0, 0], ["O", "8c", 0.25, 0.25, 0.25]], "starting_structure": "a measured one from the Crystallography Open Database"}, "defect_in_r²SCAN": {"supercell_vectors_Å": [[-2.719, 5.438, 8.156], [8.156, 5.438, 2.719], [-8.156, 5.438, -2.719]], "the_16_nearest_atoms_from_the_guest_by_charge_Å": {"+5, not settled": [["O", -1.11, 1.08, -1.15], ["O", 1.16, 1.02, 1.19], ["O", 1.16, -1.18, -1.04], ["O", -1.07, -1.18, 1.13], ["O", -1.34, 1.3, 1.32], ["O", 1.39, 1.31, -1.28], ["O", -1.32, -1.42, -1.36], ["O", 1.43, -1.49, 1.47], ["Ce", 0.04, 2.99, 0.03], ["Ce", -3.0, -0.07, 0.01], ["Ce", 0.05, -0.13, -3.0], ["Ce", 0.04, -0.14, 3.04], ["Ce", 3.05, -0.08, 0.07], ["Ce", 0.05, -3.08, 0.05], ["O", -1.33, 3.96, -1.35], ["O", -1.32, 1.29, -4.02]], "+3, not settled": [["O", -1.25, 1.25, -1.26], ["O", 1.26, -1.25, -1.25], ["O", -1.26, -1.25, 1.25], ["O", 1.24, 1.25, 1.27], ["O", -1.26, -1.27, -1.28], ["O", 1.28, 1.27, -1.26], ["O", 1.26, -1.27, 1.28], ["O", -1.28, 1.27, 1.26], ["Ce", 2.95, 0.0, 0.02], ["Ce", 0.0, 2.95, 0.0], ["Ce", 0.0, -2.95, 0.0], ["Ce", 0.02, 0.0, -2.95], ["Ce", -2.95, 0.0, -0.02], ["Ce", -0.02, 0.0, 2.95], ["O", -1.38, 4.09, -1.38], ["O", 1.38, -4.09, -1.38]], "+1, not settled": [["O", 1.28, -1.26, -1.26], ["O", -1.28, -1.27, 1.26], ["O", -1.26, 1.27, -1.28], ["O", 1.26, 1.27, 1.28], ["O", 1.26, -1.27, 1.28], ["O", -1.26, -1.27, -1.28], ["O", -1.28, 1.27, 1.26], ["O", 1.28, 1.27, -1.26], ["Ce", 0.0, -2.92, 0.0], ["Ce", -0.01, 0.0, 2.93], ["Ce", 2.93, 0.0, 0.01], ["Ce", -2.93, 0.0, -0.01], ["Ce", 0.01, 0.0, -2.93], ["Ce", 0.0, 2.93, 0.0], ["O", 1.38, -4.09, -1.38], ["O", -1.38, -4.09, 1.38]]}}}, "notes": {"on all the methods": ["Charges from +5 to +1 were calculated, in a supercell of 60 atoms whose images lie 10.2 Å apart. There, at one mean-value k-point, away from Γ, VASP relaxed 39 defect structures with PBEsol, and then, with r²SCAN, the best at each charge that the defect held. A relaxation stops, often at its first step in the second functional, once it is predicted to gain under 4 meV more in the first or 8 meV in the second (16 after its first step), and that gain is counted. One that runs out of steps may have up to 50 meV left. The size correction (after Kumagai and Oba) uses a static permittivity of 28. Of the structures in PBEsol, 24 began from random places, at charges of +5, +4, +3 and +1. Where PBEsol left other forms near the best there, the lowest few were relaxed in r²SCAN too. Last, four in PBEsol began from the best structure of a nearby charge. That stage found no clearly lower state that is counted. Since the first supercell's size can decide between close structures, two more of them, at a charge of +4, were relaxed in r²SCAN in a larger one too. No clearly lower state came of that.", "Only its likeliest places and some random ones were calculated, so a lower one may have been missed.", "A guest that takes a host atom's site, and leaves that atom between the others, can count as this defect too, but the search often misses such forms. The values aren't compared with those of the two as separate defects, which may cost less.", "Only the nearest neighbours are listed, so longer bonds may be left out.", "Every value leaves out spin–orbit coupling, which in r²SCAN narrows the host's gap by 0.07 eV (3%). It is strong in the 5d shell of Ta, so any level or spin that involves that shell is less sure.", "The host was relaxed with its symmetry kept. On a coarser k-mesh that both codes took, VASP's gap with the supercell's PAW files differs from our DFT code's in HSE06 by −0.149 eV (−4.1%), and in DD-RSH-CAM by −0.248 eV (−4.8%). The conduction-band bottom is set by our DFT code's gap, so depths below it from VASP's cells would change by as much against VASP's own.", "DD-RSH-CAM's share of exact exchange comes from the electronic permittivity in r²SCAN, and wasn't made self-consistent. Fitted to the screening in the random-phase approximation on r²SCAN's bands, its inverse range is 1.46 Å⁻¹.", "The search can still miss a lower structure. In 91 settled defects of a random sample, twelve further random starting structures at each charge that they held lowered the least energy at some Fermi level by over 0.1 eV in 11, in r²SCAN's first supercell. The median of those falls was 0.4 eV (17% of the gap), and the largest 1.9 eV. Counting unstable charges too, 27 of 424 states fell by over 0.1 eV. This record's values include no such further random structures.", "To scale any error here, 0.1 eV is 2.8% of this crystal's gap in HSE06. The tests and other runs of ours that the methods' notes cite mostly used earlier builds of the programs."], "on r²SCAN": ["Aligned by the mean electrostatic potential, HSE06's valence-band top lies 0.56 eV below r²SCAN's, and its conduction-band bottom 0.91 eV above r²SCAN's, whose gap is 2.16 eV with the supercell's settings. Unless it is said below, a deep level stays put while those edges move, so its depth changes by that edge's shift.", "With r²SCAN, VASP also relaxed the states that are stable or nearly so in a larger supercell, of 117 atoms whose images lie 12.8 Å apart, and corrected them likewise. That changed their energies by −0.07 eV at +5, −0.15 eV at +4, −0.01 eV at +3 and −0.03 eV at +1. The results include those changes, while the structures and the relaxation that follows a capture are the first cell's. Any other charge takes the change of the nearest one that was repeated. Counting from the valence-band top, the first cell alone gave (+5/+3) at 1.99 eV; (+3/+1) unsettled at 2.53 eV; (+1/0) not settled.", "The level (+5/+3) takes more than one electron at once, but there the charge +4 lies 0.00 eV higher, so near that a negative U isn't shown. The level (+3/+2) isn't given: a further electron may well be held like the one before it, but this method can't show how deeply. It isn't known whether the defect can turn negative.", "At a charge of +3, with two unpaired electrons and 32% of the atoms' spin on one Ta, it has 8 O at 2.17 to 2.20 Å. At a charge of +1, it has 8 O at 2.20 Å. At a charge of +5, it has 6 O at 1.93 to 2.30 Å.", "From its element at 0 K, whatever else that would form, it costs 3.22 eV less.", "At a charge of +3 the defect can capture a hole from the valence-band top, which frees 2.02 eV. The atoms then move, by 1.3 amu^½ Å in mass-weighted distance, and give 0.49 eV to phonons, so the emission peaks at 1.53 eV. Of that relaxation, 0.27 eV is the correction for the cell's size, mostly for the ions' polarisation beyond it. The motion and its forces are only those within the cell. By the forces that set off that motion, the phonons' mean energy is 53 meV, and so the Huang–Rhys factor is 9.3. That makes the band 0.38 eV wide at half its height in the cold, and 0.43 eV at 300 K. The two states' parabolas cross 1.2 eV up, which is the classical barrier to capture without light. Any error in HSE06's gap passes into these energies. This capture is at the level (+4/+3), 2.02 eV above the valence-band top and 1.61 eV below the conduction-band bottom. That isn't among the levels above, since the state at a charge of +4 misses being stable by 0.00 eV where it comes nearest. In that state, with one unpaired electron and 76% of the atoms' spin on one Ta and four Ce, it has 8 O at 2.11 to 2.20 Å. Stiff modes rule the phonons' mean energy, so the Huang–Rhys factor is a lower bound. This isn't the light of a transition within Ta's own d or f shells, which wasn't calculated. In our tests of an earlier version of this method in GaN, emission peaks were 0.15 to 0.9 eV too low, or 4 to 26% of its gap.", "Where Ta has a partly filled d or f shell, its levels are less sure, since r²SCAN misplaces such a shell. Much of the conduction-band bottom lies on Ce, whose 4f levels r²SCAN misplaces, so the defect's levels are less sure than usual. At a charge of +5 the correction for the cell's size is 2.2 eV. It takes the charge as a point, and hasn't been tested here at so high a charge, so what rests on that state is less sure than usual.", "These further numbers aren't settled. A state at a charge of +2 isn't counted, since some of the charge is in a band. If it is counted, then by r²SCAN's own states, at +5, +4, +3, +2 and +1, (+3/+1) lies 1.11 eV below the conduction-band bottom, and the metastable (+3/+2) lies 0.20 eV below the conduction-band bottom. A carrier in a wide orbital is counted from its band edge there, and moves with it from r²SCAN to HSE06. The energy of so spread an electron depends on the cell. At its one k-point, the perfect crystal's lowest empty level lies 0.05 eV above the conduction-band bottom. With a calculated band mass of 3.3 free-electron masses, a hydrogen-like model would bind the electron at a charge of 0 by roughly 0.057 eV.", "Whether a charge more negative than +2 is stable isn't known, since that turns on an energy that this method can't give.", "These numbers aren't settled, and are only for information. The charges that came out stable are +5, +3, +1 and 0. With the Fermi level at the valence-band top, the formation energy came out at −1.20 eV or less at a charge of +2, 0.46 eV at +1 and 4.03 eV or less at 0. A bound isn't a run's energy, but that of the next charge with a weakly bound carrier added. Counted from the valence-band top, the runs put the level (+3/+1) at 2.52 eV.", "O₂ is taken as no richer than at 1000 K and 1 bar, and all else is at 0 K. With the Fermi level less than 1.72 eV above the valence-band top its energy is below zero, so it would form until it had pushed the Fermi level back.", "The size correction reaches 2.2 eV in the first supercell, so the energy at a charge of +5 and +4 is less sure. HSE06 often makes so wide a gap too narrow, by a few tenths of an eV or, in the widest, by over 2 eV, so levels may lie further from one edge or both than is given, and one just inside the true gap may be missed. The edges' error also passes into the formation energies of charged states, and of those with a shallow or localised carrier.", "The chemical potentials rest on energies at 0 K in r²SCAN, by our DFT code, of the elements, the host and any competing phases, each relaxed within its symmetry and searched for lower magnetic states in small cells. Those phases were picked from lists of known and predicted crystals by earlier calculations and learned potentials' estimates, so one may have been missed. Unmeasured cells that seem to be only the host with a little of the guest weren't counted."], "on HSE06": ["Our DFT code then relaxed the perfect cell and five of the defect's structures in HSE06, on the same lattice. The perfect cell's atoms hardly moved. The valence-band top is the perfect cell's highest level, moved by HSE06's step from its k-point to the true top, and the gap of 3.6 eV is HSE06's by our DFT code.", "The study in r²SCAN has these doubts. Whether a charge more negative than +2 is stable isn't known, since that turns on an energy that this method can't give. The hybrid started only from its structures and what those became in the other hybrid, so a level beside a charge of 0 isn't settled here either.", "At each structure's end our DFT code searched for a lower electronic state, with the net spin free. The atoms were held in that search, so it can miss a state that is lower only once they have moved. At a charge of +1 the state that counts is that search's, with opposed moments and no net spin, and lies 0.05 eV below the state with no net spin from which the search began, which is part of its gain on relaxing.", "At a charge of +1 the defect was also relaxed from the structure and spin that it has in DD-RSH-CAM, which gave no clearly lower state that it holds tightly.", "With r²SCAN, VASP also relaxed the states that are stable or nearly so in a larger supercell, of 117 atoms whose images lie 12.8 Å apart, and corrected them likewise. That changed their energies by −0.07 eV at +5, −0.15 eV at +4, −0.01 eV at +3 and −0.03 eV at +1. HSE06 wasn't run in that cell, and its energies at those charges are given the same changes. Any other charge takes the change of the nearest one that was repeated.", "As the Fermi level rises through the gap, the defect's charge seems to go from +5 to +3, then +1, then 0. (+5/+3) lies 2.47 eV above the valence-band top and 1.16 eV below the conduction-band bottom. It takes more than one electron at once, but there the charge +4 lies 0.00 eV higher, so near that a negative U isn't shown. (+3/+1) isn't settled: at a charge of +2, a further electron may well be held like the one before it, but this method can't show by how much. Whatever that state's energy, the charges +3 and +1 cross 2.93 eV above the valence-band top and 0.70 eV below the conduction-band bottom. The charge of +1 may not be stable at all, since the state at a charge of +2 may lie lower. (+1/0) isn't settled: at a charge of 0, its electron might trap itself in so polar a crystal, and no distortion that would trap it was calculated. It isn't known whether the defect can turn negative.", "Counting from the valence-band top, the study from r²SCAN's energies, in the same gap, has (+5/+3) at 2.02 eV; (+3/+1) unsettled at 2.52 eV; (+1/0) not settled. Not all of that study's levels are settled.", "At a charge of +3, with two unpaired electrons and 43% of the atoms' spin on one Ta, it has 8 O at 2.19 Å. At a charge of +5, it has 4 O at 1.91 Å. At a charge of +1, it has 8 O at 2.22 Å.", "The defect's own relaxation in HSE06 gained 0.11 eV at +5, 0.17 eV at +4, 0.02 eV at +3 and 0.22 eV at +1.", "The following capture's numbers are only for information, and aren't settled, since one of its two states isn't counted as stable. At a charge of +3 the defect can capture a hole from the valence-band top, which frees 2.47 eV. The atoms then move, by 4.1 amu^½ Å in mass-weighted distance, and give 0.79 eV to phonons, so the emission peaks at 1.68 eV. Of that relaxation, 0.29 eV is the correction for the cell's size, mostly for the ions' polarisation beyond it. The motion and its forces are only those within the cell. By the forces that set off that motion, the phonons' mean energy is 46 meV, and so the Huang–Rhys factor is 17. That makes the band 0.45 eV wide at half its height in the cold, and 0.53 eV at 300 K. The two states' parabolas cross 0.90 eV up, which is the classical barrier to capture without light. Any error in HSE06's gap passes into these energies. This capture is at the level (+4/+3), 2.47 eV above the valence-band top and 1.16 eV below the conduction-band bottom. That isn't among the levels above, since the state at a charge of +4 misses being stable by 0.00 eV where it comes nearest. In that state, with one unpaired electron and 60% of the atoms' spin on one Ta and two Ce, it has 8 O at 1.98 to 2.37 Å.", "Where Ta has a partly filled d or f shell, its levels are less sure, since its starting structures and spins come from semilocal functionals, and a hybrid too can misplace such a shell. Much of the conduction-band bottom lies on Ce, whose 4f levels r²SCAN misplaces, so the defect's levels are less sure than usual. At a charge of +5 the correction for the cell's size is 1.4 eV. It takes the charge as a point, and hasn't been tested here at so high a charge, so what rests on that state is less sure than usual.", "HSE06 often makes so wide a gap too narrow, by a few tenths of an eV or, in the widest, by over 2 eV, so levels may lie further from one edge or both than is given, and one just inside the true gap may be missed."], "on DD-RSH-CAM": ["Our DFT code then relaxed the perfect cell and five of the defect's structures in DD-RSH-CAM, on the same lattice. The perfect cell's atoms hardly moved. The valence-band top is the perfect cell's highest level, moved by DD-RSH-CAM's step from its k-point to the true top, and the gap of 5.1 eV is DD-RSH-CAM's by our DFT code. DD-RSH-CAM's share of exact exchange falls from 100% at short range to 15% at long range, which is the inverse of the crystal's electronic permittivity, and is half way between at 0.3 Å. Where a band edge is made of f levels, DD-RSH-CAM's gap can be far too wide. In our tests of CeO₂ and ThO₂, whose f shells are empty, it is 5.0 and 7.3 eV, where HSE06 gives 3.6 and 6.1.", "The study in r²SCAN has these doubts. Whether a charge more negative than +2 is stable isn't known, since that turns on an energy that this method can't give. The hybrid started only from its structures and what those became in the other hybrid, so a level beside a charge of 0 isn't settled here either.", "At each structure's end our DFT code searched for a lower electronic state, with the net spin free. The atoms were held in that search, so it can miss a state that is lower only once they have moved. For the states that count it found none more than 0.03 eV lower.", "At a charge of +1 the defect was also relaxed from the structure and spin that it has in HSE06, which gave no clearly lower state that it holds tightly.", "With r²SCAN, VASP also relaxed the states that are stable or nearly so in a larger supercell, of 117 atoms whose images lie 12.8 Å apart, and corrected them likewise. That changed their energies by −0.07 eV at +5, −0.15 eV at +4, −0.01 eV at +3 and −0.03 eV at +1. DD-RSH-CAM wasn't run in that cell, and its energies at those charges are given the same changes. Any other charge takes the change of the nearest one that was repeated.", "As the Fermi level rises through the gap, the defect's charge seems to go from +5 to +3, then +1, then 0. (+5/+3) lies 2.94 eV above the valence-band top and 2.20 eV below the conduction-band bottom. It takes more than one electron at once, but there the charge +4 lies 0.07 eV higher, so near that a negative U isn't shown. (+3/+1) isn't settled: at a charge of +2, a further electron may well be held like the one before it, but this method can't show by how much. Whatever that state's energy, the charges +3 and +1 cross 3.50 eV above the valence-band top and 1.63 eV below the conduction-band bottom. The charge of +1 may not be stable at all, since the state at a charge of +2 may lie lower. (+1/0) isn't settled: at a charge of 0, its electron might trap itself in so polar a crystal, and no distortion that would trap it was calculated. It isn't known whether the defect can turn negative.", "Counting from the valence-band top, the study from r²SCAN's energies, in HSE06's gap of 3.6 eV, has (+5/+3) at 2.02 eV; (+3/+1) unsettled at 2.52 eV; (+1/0) not settled. That puts (+5/+3) 1.61 eV below HSE06's conduction-band bottom. Not all of that study's levels are settled.", "At a charge of +3, with two unpaired electrons and 51% of the atoms' spin on one Ta, it has 8 O at 2.21 Å. At a charge of +5, it has 4 O at 1.90 Å. At a charge of +1, it has 8 O at 2.24 Å.", "The defect's own relaxation in DD-RSH-CAM gained 0.23 eV at +5, 0.19 eV at +4, 0.07 eV at +3 and 0.42 eV at +1.", "The following capture's numbers are only for information, and aren't settled, since one of its two states isn't counted as stable. At a charge of +3 the defect can capture a hole from the valence-band top, which frees 2.87 eV. The atoms then move, by 4.0 amu^½ Å in mass-weighted distance, and give 0.91 eV to phonons, so the emission peaks at 1.96 eV. Of that relaxation, 0.33 eV is the correction for the cell's size, mostly for the ions' polarisation beyond it. The motion and its forces are only those within the cell. By the forces that set off that motion, the phonons' mean energy is 50 meV, and so the Huang–Rhys factor is 18. That makes the band 0.50 eV wide at half its height in the cold, and 0.58 eV at 300 K. The two states' parabolas cross 1.1 eV up, which is the classical barrier to capture without light. Any error in DD-RSH-CAM's gap passes into these energies. This capture is at the level (+4/+3), 2.87 eV above the valence-band top and 2.27 eV below the conduction-band bottom. That isn't among the levels above, since the state at a charge of +4 misses being stable by 0.07 eV where it comes nearest. In that state, with one unpaired electron and 46% of the atoms' spin on one Ta, it has 8 O at 2.00 to 2.36 Å.", "Where Ta has a partly filled d or f shell, its levels are less sure, since its starting structures and spins come from semilocal functionals, and a hybrid too can misplace such a shell. Much of the conduction-band bottom lies on Ce, whose 4f levels r²SCAN misplaces, so the defect's levels are less sure than usual. At a charge of +5 the correction for the cell's size is 1.6 eV. It takes the charge as a point, and hasn't been tested here at so high a charge, so what rests on that state is less sure than usual."]}, "run_times": ["HSE06 single point, with a search for lower states, in our DFT code, 2 runs (60 to 61 atoms): 368 to 2,348 s each on 8 vCPUs (AMD EPYC, Intel Xeon).", "HSE06 relaxation, with a search for lower states, in our DFT code, 6 runs (60 to 61 atoms): 157 to 11,288 s each on 8 vCPUs (AMD EPYC, Intel Xeon).", "HSE06 band edges of the host in our DFT code (3 atoms): 9 s on 16 vCPUs (AMD EPYC).", "DD-RSH-CAM single point, with a search for lower states, in our DFT code, 2 runs (60 to 61 atoms): 804 to 3,250 s each on 8 vCPUs (AMD EPYC, Intel Xeon).", "DD-RSH-CAM relaxation, with a search for lower states, in our DFT code, 6 runs (60 to 61 atoms): 226 to 12,460 s each on 8 vCPUs (AMD EPYC, Intel Xeon).", "DD-RSH-CAM band edges of the host in our DFT code (3 atoms): 10 s on 16 vCPUs (AMD EPYC).", "HSE06 single point of a reference in our DFT code (1 atoms): 27 s on 8 vCPUs (AMD EPYC).", "r²SCAN single point, with a search for lower states, in our DFT code, 4 runs (60 to 61 atoms): 41 to 803 s each on 8 vCPUs (AMD EPYC, Intel Xeon).", "r²SCAN single point of a reference in our DFT code (1 atoms): 4 s on 8 vCPUs (AMD EPYC)."]}